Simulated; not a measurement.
{"compound": "Fe(C8H7F3NOS)2(OtBu)", "formula": "C20H23F6FeN2O3S2", "g_per_mol": 573.4, "ligands_with_charges_guessed_from_their_bond_lengths": {"C8H7F3NOS": "Cc1nc(C=C([O-])C(F)(F)F)sc1C, bound by 1 N and 1 O", "OtBu": "CC(C)(C)[O-], bound by 1 O"}, "crystal": "The start is a measured structure (at 293 K, Fornalczyk et al., 2014, doi:10.1021/cg401930n; COD 4510360). As it's used here, it's in P-1 and is made of molecules, with 2 C20H23F6FeN2O3S2 in a primitive cell.", "method": "Plane-wave PAW DFT in VASP 6.6.1, at 520 eV, without spin–orbit coupling. rev-vdW-DF2 relaxed the crystal, with its cell and in its starting symmetry unless a mode at Γ proved clearly unstable, and the free molecule. r²SCAN-D4, r²SCAN+rVV10 and, in all but the dearest crystals, PBE0-D4 are single points on those structures. The compound is taken to stay this crystal and to evaporate whole: melting, other crystal forms, the loss of a ligand and decomposition weren't calculated, so a value doesn't show that it can be sublimed. Each molecule is in a cube that keeps it over 9 Å from its images, with a dipole correction. The crystal's k-mesh is 2×2×1 for its energies, in a primitive cell of 7.9×10.8×14.5 Å, and repeats over at least 10.5 Å for its relaxation. PBE0's exact exchange is cut off at 7 Å in both phases. No larger or smaller molecule was tried in the vapour. Every method shares rev-vdW-DF2's harmonic vibrations. The crystal has no thermal expansion or disorder, which overstates the entropy of sublimation and the pressure. The gas is ideal, with one conformer and any mirror image. Above its melting point the real pressure is the liquid's, which is lower. The vibrations come from finite differences, of 0.007 Å in the gas and 0.007 Å in the crystal, in a cell of 228 atoms at one k-point, with Phonopy and no dipole–dipole correction. Imaginary modes count as real, and none as under 8 cm⁻¹. By our own approximation, each group that can turn has a weak further spring, so that its entropy tends to a free rotor's and doesn't grow without limit.", "known_errors": ["In a check against measurements, rev-vdW-DF2 met our marks for enthalpies and temperatures, but missed our mark for changes between like compounds. They're mostly halides, carbonyls, cyclopentadienyls and β-diketonates, with no amide or alkoxide. Some vibrations, single points and gases' shapes were redone after its first scores.", "On 69 measured crystals the enthalpy's mean error was 13% in rev-vdW-DF2, 13% in r²SCAN-D4, 19% in r²SCAN+rVV10 and 11% in PBE0-D4, with biases of +8%, +3%, +17% and +3%. Part of that is the measurements', as two of one compound differ by 13% on average, in the 39 that have several. In rev-vdW-DF2 the change between 92 like pairs was off by 14 kJ/mol (81% of its mean size), with the right sign in 40 of the 53 changes of 10 kJ/mol or more.", "On 29, the kelvins at which a measured pressure is reached were off by 8%, 12%, 8% and 12%, in that order of methods, and the pressures by a mean 1.0, 1.6, 1.0 and 1.7 powers of ten. For the 16 metal-organics, hypothetical packings included, log10 of the calculated pressure over the measured one averaged +1.2, +1.9, +0.1 and +2.4, and 9 M(acac)3's entropies of sublimation were 12 to 20% too high, which r²SCAN+rVV10's high enthalpies offset.", "Hypothetical packings were off by 24% in 25 enthalpies and 15% in 6 temperatures, in rev-vdW-DF2. The worst temperature, ZrBr4's, was off by -44%.", "A second DFT program, our DFT code, repeated 44 early crystals' static energies on the same structures. It differed by a mean 1.5% in r²SCAN+rVV10, but was always lower in rev-vdW-DF2: by 4 to 7% for compounds with carbon, and by up to 18% for halides.", "In small crystals, 680 eV (six tested) or finer grids (five) moved the static energies by 0.6% at most. Another 3 Å on the least vacuum and the mesh's least repeat (eleven) moved them by up to 0.3%, or 2% in SbI3. A larger cell for the vibrations moved six crystals' entropies by up to 1.6%, and their lowest optical modes by up to 7%, but in 39 whose first cell had forces of over 0.04 eV/Å it moved the entropy by up to 6%, and in 17 of those a low mode by 10 to 58%. ", "For a random 30 early molecules of over 35 atoms, a longer search of the gas's shapes, from another seed, gained at most 0.6 kJ/mol (0.3% of the static energy). "], "spin": {"net_unpaired_electrons": "5", "about": "The lowest that was found in r²SCAN, for the molecule in its starting shape. It's held in both phases, with the crystal's molecules parallel.", "others_in_kJ_per_mol_above_it": {"3": 99, "1": 139}}, "sublimation": [{"change": "Fe(C8H7F3NOS)2(OtBu), crystal → Fe(C8H7F3NOS)2(OtBu), gas", "static_energy_kJ_per_mol": {"rev-vdW-DF2": 182.4, "r²SCAN-D4": 168.3, "r²SCAN+rVV10": 196.7, "PBE0-D4": 160.5, "range": "36.2 kJ/mol, 20% of their mean size"}, "enthalpy_at_298_K_kJ_per_mol": {"rev-vdW-DF2": 176.7, "r²SCAN-D4": 162.7, "r²SCAN+rVV10": 191.1, "PBE0-D4": 154.9, "range": "36.2 kJ/mol, 21% of their mean size"}, "entropy_at_298_K_and_1_bar_J_per_mol_K": 295, "zero_point_change_kJ_per_mol": -5.1}], "vapour_pressure_over_the_crystal": {"°C": [25, 175, 225, 275], "log10_Pa": {"r²SCAN-D4": [-8.1, 1.4, 3.2, 4.7], "r²SCAN+rVV10": [-13.1, -1.9, 2.0], "PBE0-D4": [-6.7, 2.3, 4.1, 5.5]}, "K_at_which_it_is_133_Pa_(1_Torr)": {"rev-vdW-DF2": 508, "r²SCAN-D4": 467, "r²SCAN+rVV10": 551, "PBE0-D4": 444, "range": "107 K, 22% of their mean size"}}, "parts_of_the_first_static_energy_kJ_per_mol": {"parting_the_rigid_molecules_in_rev-vdW-DF2": 193.8, "their_relaxing_in_the_gas_in_rev-vdW-DF2": -11.4, "the_D4_term_of_r²SCAN-D4": 105.8, "the_D4_term_of_PBE0-D4": 177.9}, "in_rev-vdW-DF2": {"mean_bonds_Å": {"measured": {"Fe–O": 1.89, "Fe–N": 2.186}, "relaxed_crystal": {"Fe–O": 1.911, "Fe–N": 2.199}, "gas": {"Fe–O": 1.905, "Fe–N": 2.179}}, "crystal": {"density_g_per_cm3": 1.685, "short_contacts_between_molecules_Å": {"F···H": 2.26, "S···H": 2.82, "C···H": 2.73, "Fe···S": 4.01}, "lowest_optical_modes_at_Γ_cm-1": "26 32 36 36 37 38 39 41 43 46 53 55", "space_group": "P-1", "hall_symbol": "-P 1", "cell_Å_and_degrees": [7.888, 10.831, 14.48, 76.33, 86.674, 70.14], "fractional_sites": "Fe 0.9322 0.1964 0.2712; S 0.6883 0.1251 0.5743; S 0.0008 0.2461 0.9406; F 0.8227 0.7252 0.4118; F 0.9587 0.7655 0.2770; F 0.6650 0.8515 0.2825; F 0.5715 0.6712 0.0404; F 0.4317 0.5960 0.1651; F 0.6690 0.6494 0.1845; O 0.8786 0.0298 0.2817; O 0.7505 0.3692 0.2193; O 0.1565 0.1940 0.3005; N 0.8244 0.1977 0.4139; N 0.9963 0.1826 0.1227; C 0.7949 0.9708 0.4437; C 0.7899 0.4114 0.0506; C 0.7816 0.0941 0.4676; C 0.9190 0.2827 0.0481; C 0.7063 0.2839 0.5457; C 0.1450 0.0904 0.9984; C 0.7851 0.3041 0.4585; C 0.1244 0.0742 0.0954; C 0.8374 0.9489 0.3548; C 0.7207 0.4463 0.1332; C 0.6444 0.3767 0.6121; C 0.2702 0.9963 0.9443; C 0.8329 0.4269 0.4154; C 0.2302 0.9532 0.1683; C 0.8219 0.8229 0.3324; C 0.5990 0.5900 0.1298; C 0.1548 0.4151 0.2102; C 0.4094 0.2034 0.2000; C 0.3644 0.2835 0.3513; C 0.2687 0.2744 0.2652; H 0.7629 0.8944 0.4985; H 0.7495 0.4860 0.9836; H 0.5469 0.3481 0.6624; H 0.5783 0.4816 0.5728; H 0.7572 0.3754 0.6542; H 0.2044 0.9941 0.8799; H 0.3180 0.8929 0.9885; H 0.3893 0.0262 0.9211; H 0.9806 0.4011 0.4132; H 0.7809 0.5027 0.4580; H 0.7790 0.4718 0.3423; H 0.2693 0.9849 0.2282; H 0.3533 0.8940 0.1379; H 0.1504 0.8873 0.1968; H 0.0885 0.4086 0.1474; H 0.2414 0.4768 0.1859; H 0.0501 0.4672 0.2548; H 0.3439 0.1977 0.1368; H 0.4882 0.1007 0.2383; H 0.5034 0.2596 0.1762; H 0.2664 0.3352 0.3990; H 0.4590 0.3392 0.3279; H 0.4415 0.1813 0.3915"}, "gas": {"Fe(C8H7F3NOS)2(OtBu)": {"search": "The learned potential OrbMol-v2 relaxed 24 shaken starts, with any groups turned, and no other isomer tried. DFT relaxed the shape that it has in the crystal's start, and the potential's lowest. They ended within 0.3 kJ/mol.", "ligand_atoms_at_bonding_distance": "Fe has 2 N and 3 O", "dipole_D_in_r²SCAN": 2.75, "symmetry_within_0.3_Å": {"symmetry_number": 1, "is_chiral": true}, "lowest_modes_cm-1": "11 18 22 29 31 35 37 44 45 56 61 71", "structure_Å": "Fe -0.058 0.346 0.557; S -3.168 0.962 -2.898; S 3.956 -1.802 1.451; F -2.463 -4.013 -1.501; F -1.875 -3.875 0.613; F -0.340 -4.081 -0.941; F 4.213 2.043 -2.101; F 2.133 2.261 -2.784; F 2.912 3.574 -1.207; O -0.558 -1.478 0.088; O 1.253 1.567 -0.200; O -0.973 1.108 1.937; N -1.412 0.995 -1.031; N 1.663 -0.662 1.420; C -2.204 -1.275 -1.634; C 3.267 0.290 -0.198; C -2.157 0.145 -1.749; C 2.858 -0.616 0.823; C -2.568 2.494 -2.380; C 2.755 -2.368 2.558; C -1.640 2.319 -1.377; C 1.598 -1.642 2.396; C -1.430 -1.968 -0.743; C 2.455 1.307 -0.624; C -3.028 3.766 -3.016; C 3.042 -3.509 3.479; C -0.928 3.444 -0.694; C 0.328 -1.837 3.157; C -1.534 -3.484 -0.655; C 2.941 2.291 -1.678; C -3.044 -0.166 2.102; C -3.038 2.345 1.963; C -2.145 1.213 4.018; C -2.292 1.112 2.494; H -2.885 -1.821 -2.283; H 4.267 0.191 -0.615; H -4.039 3.666 -3.436; H -2.356 4.076 -3.834; H -3.049 4.583 -2.280; H 3.115 -4.463 2.931; H 2.242 -3.615 4.223; H 3.989 -3.366 4.021; H -0.702 3.191 0.349; H -1.546 4.353 -0.711; H 0.028 3.670 -1.192; H -0.087 -0.861 3.444; H 0.489 -2.435 4.063; H -0.421 -2.348 2.530; H -2.504 -1.060 2.447; H -3.158 -0.229 1.008; H -4.049 -0.174 2.552; H -3.164 2.282 0.872; H -2.480 3.262 2.204; H -4.037 2.412 2.422; H -3.133 1.293 4.497; H -1.552 2.101 4.280; H -1.639 0.324 4.422"}}}, "doubts": ["Some of these results are doubtful; see the notes after them."], "notes_on_the_results": {"doubts": ["Free Fe(C8H7F3NOS)2(OtBu) has 1 mode under 15 cm⁻¹ in size. Unless it's only a group's turning, such a mode swings too far in the harmonic model, and each may overstate the pressure two to four times."]}, "run_times": ["r²SCAN single point on a molecule, to choose its spin, in VASP, 3 runs (57 atoms): 240 to 419 s each on 16 vCPUs (AMD EPYC, Intel Xeon).", "rev-vdW-DF2 relaxation of a crystal and its cell in VASP (114 atoms): 1,723 s on 16 vCPUs (AMD EPYC).", "rev-vdW-DF2 force constants of a crystal by finite differences in VASP, 25 runs (228 atoms): 2,518 to 4,915 s each on 32 vCPUs (AMD EPYC, Intel Xeon).", "phonons and free energies from the force constants, in Phonopy (114 atoms): 4 s on 4 vCPUs (AMD EPYC).", "single points on a crystal, up to r²SCAN+rVV10, in VASP (114 atoms): 1,248 s on 16 vCPUs (AMD EPYC).", "single points on a crystal, up to PBE0, in VASP (114 atoms): 6,230 s on 32 vCPUs (AMD EPYC).", "rev-vdW-DF2 single point on a molecule in its crystal's shape, in VASP (57 atoms): 2,223 s on 16 vCPUs (AMD EPYC).", "a search of a molecule's shapes, with the learned potential OrbMol-v2 (57 atoms): 125 s on 8 vCPUs (AMD EPYC).", "rev-vdW-DF2 relaxation of a molecule in VASP, 2 runs (57 atoms): 4,599 to 5,848 s each on 16 vCPUs (AMD EPYC, Intel Xeon).", "rev-vdW-DF2 force constants of a molecule by finite differences in VASP, 11 runs (57 atoms): 5,422 to 7,782 s each on 16 vCPUs (AMD EPYC, Intel Xeon).", "single points on a molecule, up to r²SCAN+rVV10, in VASP (57 atoms): 2,027 s on 16 vCPUs (AMD EPYC).", "single points on a molecule, up to PBE0, in VASP (57 atoms): 6,547 s on 16 vCPUs (AMD EPYC)."]}